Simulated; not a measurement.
{"formula": "C16H32CuN14O6", "space_group": "P-1", "property": "electric field gradients and quadrupole couplings", "method": {"name": "r²SCAN+rVV10", "program": "dft", "known_error": "In our tests on 74 crystals, none a known magnet or with a U, 83 quadrupole couplings lay typically 10% from the measured ones, but small ones can be far off, and in four salts with nearly degenerate d orbitals Fe's Mössbauer splittings were mostly 1.6 to 3 times too large."}, "notes": ["The gradients are for atoms at rest. Vzz is the tensor's principal value of largest size. A coupling is the size of eQVzz/h, for the isotope's tabulated quadrupole moment Q (Stone, IAEA, INDC(NDS)-0833, 2021). A site's number counts its element's sites in the structure's order.", "The gradients are those of the magnetic state, whose order, uneven filling of the orbitals or slight distortion can give a site a gradient or an asymmetry that the structure's symmetry forbids. Where it makes a site's atoms differ, the largest is given. An NQR line leaves out the hyperfine field of that order, which would split it.", "Our tests had no ²H, and no ¹⁴N in a molecule. Where water or a CH₃, NH₃ or NH₄ group turns, a measured coupling is an average, and can be far smaller.", "The remaining notes are on the crystal's structure and ground state.", "Without a U, the gap in r²SCAN+rVV10 of a compound with moments on an open d shell can be several times too narrow.", "r²SCAN+rVV10 can choose the wrong magnetic order, or give one to a crystal that really has none."], "caution": "Some of these results are doubtful; see the notes after them.", "values": {"sites": {"Cu": {"Vzz_1e21_V_per_m2": -7.04, "asymmetry": 0.17, "Vzz_axis": "at 88° to its shortest bond (to N)", "isotope": "63Cu", "quadrupole_coupling_size_MHz": 37.5, "highest_NQR_line_MHz": 18.8}, "C1": {"Vzz_1e21_V_per_m2": 3.99, "asymmetry": 0.25}, "C2": {"Vzz_1e21_V_per_m2": 2.87, "asymmetry": 1.0}, "C3": {"Vzz_1e21_V_per_m2": 2.8, "asymmetry": 0.29}, "C4": {"Vzz_1e21_V_per_m2": 0.72, "asymmetry": 0.93}, "C5": {"Vzz_1e21_V_per_m2": 1.74, "asymmetry": 0.97}, "C6": {"Vzz_1e21_V_per_m2": -2.04, "asymmetry": 0.18}, "C7": {"Vzz_1e21_V_per_m2": 2.64, "asymmetry": 0.19}, "C8": {"Vzz_1e21_V_per_m2": 3.84, "asymmetry": 0.05}, "O1": {"Vzz_1e21_V_per_m2": -14.2, "asymmetry": 0.35, "isotope": "17O", "quadrupole_coupling_size_MHz": 8.79, "highest_NQR_line_MHz": 2.58}, "O2": {"Vzz_1e21_V_per_m2": -13.8, "asymmetry": 0.49, "isotope": "17O", "quadrupole_coupling_size_MHz": 8.57, "highest_NQR_line_MHz": 2.47}, "O3": {"Vzz_1e21_V_per_m2": -12.6, "asymmetry": 0.86, "isotope": "17O", "quadrupole_coupling_size_MHz": 7.78, "highest_NQR_line_MHz": 2.11}, "N1": {"Vzz_1e21_V_per_m2": -5.78, "asymmetry": 0.47, "isotope": "14N", "quadrupole_coupling_size_MHz": 2.86, "highest_NQR_line_MHz": 2.48}, "N2": {"Vzz_1e21_V_per_m2": -7.37, "asymmetry": 0.14, "isotope": "14N", "quadrupole_coupling_size_MHz": 3.64, "highest_NQR_line_MHz": 2.86}, "N3": {"Vzz_1e21_V_per_m2": -8.41, "asymmetry": 0.32, "isotope": "14N", "quadrupole_coupling_size_MHz": 4.16, "highest_NQR_line_MHz": 3.45}, "N4": {"Vzz_1e21_V_per_m2": -5.64, "asymmetry": 0.55, "isotope": "14N", "quadrupole_coupling_size_MHz": 2.79, "highest_NQR_line_MHz": 2.47}, "N5": {"Vzz_1e21_V_per_m2": -8.12, "asymmetry": 0.77, "isotope": "14N", "quadrupole_coupling_size_MHz": 4.01, "highest_NQR_line_MHz": 3.78}, "N6": {"Vzz_1e21_V_per_m2": -8.55, "asymmetry": 0.02, "isotope": "14N", "quadrupole_coupling_size_MHz": 4.23, "highest_NQR_line_MHz": 3.19}, "N7": {"Vzz_1e21_V_per_m2": -7.07, "asymmetry": 0.89, "isotope": "14N", "quadrupole_coupling_size_MHz": 3.49, "highest_NQR_line_MHz": 3.4}, "H1": {"Vzz_1e21_V_per_m2": 2.77, "asymmetry": 0.09, "isotope": "2H", "quadrupole_coupling_size_MHz": 0.192, "highest_NQR_line_MHz": 0.148}, "H2": {"Vzz_1e21_V_per_m2": 3.08, "asymmetry": 0.11, "isotope": "2H", "quadrupole_coupling_size_MHz": 0.213, "highest_NQR_line_MHz": 0.165}, "H3": {"Vzz_1e21_V_per_m2": 2.7, "asymmetry": 0.06, "isotope": "2H", "quadrupole_coupling_size_MHz": 0.186, "highest_NQR_line_MHz": 0.143}, "H4": {"Vzz_1e21_V_per_m2": 3.29, "asymmetry": 0.09, "isotope": "2H", "quadrupole_coupling_size_MHz": 0.227, "highest_NQR_line_MHz": 0.175}, "H5": {"Vzz_1e21_V_per_m2": 2.7, "asymmetry": 0.04, "isotope": "2H", "quadrupole_coupling_size_MHz": 0.186, "highest_NQR_line_MHz": 0.142}, "H6": {"Vzz_1e21_V_per_m2": 2.67, "asymmetry": 0.05, "isotope": "2H", "quadrupole_coupling_size_MHz": 0.185, "highest_NQR_line_MHz": 0.141}, "H7": {"Vzz_1e21_V_per_m2": 2.75, "asymmetry": 0.09, "isotope": "2H", "quadrupole_coupling_size_MHz": 0.19, "highest_NQR_line_MHz": 0.146}, "H8": {"Vzz_1e21_V_per_m2": 3.16, "asymmetry": 0.11, "isotope": "2H", "quadrupole_coupling_size_MHz": 0.218, "highest_NQR_line_MHz": 0.17}, "H9": {"Vzz_1e21_V_per_m2": 2.67, "asymmetry": 0.08, "isotope": "2H", "quadrupole_coupling_size_MHz": 0.185, "highest_NQR_line_MHz": 0.142}, "H10": {"Vzz_1e21_V_per_m2": 3.2, "asymmetry": 0.09, "isotope": "2H", "quadrupole_coupling_size_MHz": 0.221, "highest_NQR_line_MHz": 0.171}, "H11": {"Vzz_1e21_V_per_m2": 3.3, "asymmetry": 0.13, "isotope": "2H", "quadrupole_coupling_size_MHz": 0.228, "highest_NQR_line_MHz": 0.179}, "H12": {"Vzz_1e21_V_per_m2": 2.72, "asymmetry": 0.03, "isotope": "2H", "quadrupole_coupling_size_MHz": 0.188, "highest_NQR_line_MHz": 0.142}, "H13": {"Vzz_1e21_V_per_m2": 2.7, "asymmetry": 0.05, "isotope": "2H", "quadrupole_coupling_size_MHz": 0.187, "highest_NQR_line_MHz": 0.142}, "H14": {"Vzz_1e21_V_per_m2": 2.77, "asymmetry": 0.09, "isotope": "2H", "quadrupole_coupling_size_MHz": 0.191, "highest_NQR_line_MHz": 0.147}, "H15": {"Vzz_1e21_V_per_m2": 3.31, "asymmetry": 0.14, "isotope": "2H", "quadrupole_coupling_size_MHz": 0.229, "highest_NQR_line_MHz": 0.179}, "H16": {"Vzz_1e21_V_per_m2": 2.78, "asymmetry": 0.08, "isotope": "2H", "quadrupole_coupling_size_MHz": 0.192, "highest_NQR_line_MHz": 0.148}}}, "structure": {"cell": {"a": 7.432, "b": 8.127, "c": 10.777, "alpha": 109.11, "beta": 97.02, "gamma": 97.59}, "sites": [["Cu", "1a", 0, 0, 0], ["C", "2i", 0.1221, 0.664, 0.3702], ["C", "2i", 0.1247, 0.8544, 0.6026], ["C", "2i", 0.1686, 0.7015, 0.9775], ["C", "2i", 0.1835, 0.0302, 0.6958], ["C", "2i", 0.265, 0.9719, 0.4419], ["C", "2i", 0.2756, 0.1647, 0.6617], ["C", "2i", 0.3252, 0.859, 0.021], ["C", "2i", 0.3933, 0.2846, 0.4973], ["O", "2i", 0.0436, 0.7266, 0.6236], ["O", "2i", 0.304, 0.9396, 0.33], ["O", "2i", 0.3883, 0.3976, 0.1402], ["N", "2i", 0.0141, 0.7446, 0.9015], ["N", "2i", 0.1719, 0.8374, 0.4769], ["N", "2i", 0.1709, 0.1001, 0.8266], ["N", "2i", 0.2543, 0.0175, 0.094], ["N", "2i", 0.2519, 0.267, 0.8674], ["N", "2i", 0.3113, 0.1394, 0.5359], ["N", "2i", 0.3185, 0.3121, 0.7687], ["H", "2i", 0.033, 0.674, 0.2858], ["H", "2i", 0.039, 0.7369, 0.8085], ["H", "2i", 0.0508, 0.5718, 0.4093], ["H", "2i", 0.1072, 0.3394, 0.1123], ["H", "2i", 0.1232, 0.6819, 0.0652], ["H", "2i", 0.2125, 0.5811, 0.919], ["H", "2i", 0.2453, 0.6194, 0.3359], ["H", "2i", 0.251, 0.0184, 0.1888], ["H", "2i", 0.2903, 0.3131, 0.4297], ["H", "2i", 0.3366, 0.133, 0.1025], ["H", "2i", 0.3533, 0.3732, 0.044], ["H", "2i", 0.3693, 0.8774, 0.9326], ["H", "2i", 0.4428, 0.8379, 0.0817], ["H", "2i", 0.4401, 0.4002, 0.5875], ["H", "2i", 0.494, 0.4964, 0.1725], ["H", "2i", 0.5089, 0.2486, 0.4476]], "relaxed_in": "r²SCAN+rVV10", "starting_structure": "a measured one from the Crystallography Open Database"}, "ground_state": {"method": "r²SCAN+rVV10", "program": "dft", "energy_above_hull_meV_per_atom": 162, "magnetic_order": "ferromagnetic", "kind_of_order_is_decided_in_this_method": false}, "notes_on_the_results": {"notes": ["By Löwdin's projections, Cu's d orbitals hold 9.37 electrons, and dxy + dx²−y² − (dxz + dyz)/2 − dz² is −0.55, with z along the axis of Vzz. These counts move charge from anions to cations, so they compare only between sites with like neighbours, and to about 0.03 electron. A positive imbalance makes Vzz more positive, but uneven p orbitals, which aren't counted, often outweigh it.", "Where the asymmetry is near 1, Vzz's sign and axis say little.", "The remaining notes are on the crystal's structure and ground state.", "The magnetic order is undecided, since the lowest states are too close to rank with confidence. The spins lie 7.4 Å or more apart and hardly couple, so they would be paramagnetic at all but the lowest temperatures."]}, "run_times": {"this_property": ["r²SCAN+rVV10 single point with electric field gradients (69 atoms, 96 k-points, spin-polarised): 97 s on 16 vCPUs (AMD EPYC).", "r²SCAN+rVV10 single point (69 atoms, 96 k-points, spin-polarised): 2.6 min on 16 vCPUs (AMD EPYC).", "Together these used 68 vCPU-minutes."]}}